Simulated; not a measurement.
{"formula": "Ag3Bi3ZrS8", "space_group": "R-3m", "property": "band gap", "method": {"name": "HSE06, without phonons or spin–orbit coupling, but for the values that name the coupling", "program": "dft", "known_error": "In our tests on 56 compounds of Tl, Pb or Bi, HSE06 without spin–orbit coupling missed the measured gap by 0.5 eV on average, and was usually too wide."}, "notes": ["The change that spin–orbit coupling makes to the gap is from HSE06 made self-consistent with it.", "In our tests on 16 gaps under 4 eV, HSE06 with the coupling was 0.2 eV narrower than measured on average, and it can be 1 eV narrower in an ionic crystal.", "Coordinates of k are in the reciprocal axes of the conventional cell."], "values": {"band_gap_eV": 1.42, "gap_type": "indirect", "valence_top_at": "zone-boundary point k = (0, 0.5, 1)", "conduction_bottom_at": "zone-boundary point k = (0.5, 0, 0.5)", "least_direct_gap_eV": 1.99, "least_direct_gap_at": "zone-boundary point k = (0, 0.5, 1)", "band_gap_with_spin_orbit_eV": 0.89, "least_direct_gap_with_spin_orbit_eV": 1.45}, "structure": {"cell": {"a": 7.983, "c": 18.95}, "sites": [["Ag", "9d", 0.5, 0, 0.5], ["Bi", "9e", 0.5, 0, 0], ["Zr", "3a", 0, 0, 0], ["S", "6c", 0, 0, 0.2462], ["S", "18h", 0.1545, 0.8455, 0.0785]], "relaxed_in": "r²SCAN", "starting_structure": "a calculated one from the Alexandria database"}, "ground_state": {"method": "r²SCAN", "program": "dft", "energy_above_hull_meV_per_atom": 24, "band_gap_eV": 1.06, "band_gap_with_spin_orbit_eV": 0.59, "magnetic_order": "none"}, "run_times": {"this_property": ["HSE06 single point with band energies, 2 runs (15 atoms): 39 s (16 k-points, bands at 1 k-point) and 41 s (50 k-points, bands at 3 k-points) on 16 vCPUs.", "HSE06+SOC single point with band energies (15 atoms, 16 k-points, bands at 1 k-point): 1.7 min on 32 vCPUs (AMD EPYC).", "Together these used 76 vCPU-minutes."]}}